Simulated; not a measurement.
{"formula": "P4ON6", "space_group": "Pc", "property": "spin–orbit splittings at the band edges", "method": {"name": "r²SCAN with spin–orbit coupling", "program": "dft", "known_error": "In our tests on 11 semiconductors with no atom heavier than tellurium, r²SCAN's split-off energies were typically 5% under the measured ones (in Carrier and Wei, arXiv:cond-mat/0403409), while its gaps are usually too narrow, and its spin splittings have had only one test against measurement (Sakano et al., arXiv:1205.3005)."}, "notes": ["The bands, and so the gap, were made self-consistent with spin–orbit coupling, with no atom moved.", "Coordinates of k are in the reciprocal axes of the conventional cell.", "The remaining notes are on the crystal's structure and ground state.", "The gap in r²SCAN is typically 20 to 30% too narrow, by our tests."], "caution": "The crystal's structure or ground state is in some doubt; see the notes after the results.", "values": {"r²SCAN_gap_without_the_coupling_eV": 4.98, "r²SCAN_gap_with_the_coupling_eV": 4.98, "valence_top_at": "near k = (0.33, 0.08, 0)", "conduction_bottom_at": "near k = (0.59, 0.4, −0.36)", "valence_spin_splitting_meV": 1, "conduction_spin_splitting_meV": 1}, "structure": {"cell": {"a": 15.26, "b": 6.076, "c": 9.656, "beta": 107.78}, "sites": [["P", "2a", 0, 0.0374, 0], ["P", "2a", 0.0564, 0.2589, 0.3012], ["P", "2a", 0.1808, 0.2376, 0.178], ["P", "2a", 0.2388, 0.4491, 0.4811], ["P", "2a", 0.3276, 0.0538, 0.6676], ["P", "2a", 0.3896, 0.2476, 0.9713], ["P", "2a", 0.513, 0.2455, 0.8505], ["P", "2a", 0.5687, 0.4574, 0.1512], ["P", "2a", 0.6606, 0.0473, 0.3362], ["P", "2a", 0.7216, 0.2515, 0.6378], ["P", "2a", 0.8461, 0.2542, 0.5119], ["P", "2a", 0.9074, 0.4472, 0.8154], ["O", "2a", 0.3081, 0.4158, 0.9093], ["O", "2a", 0.5995, 0.2422, 0.2463], ["O", "2a", 0.9655, 0.2432, 0.8964], ["N", "2a", 0.0631, 0.1017, 0.4323], ["N", "2a", 0.0716, 0.1433, 0.1504], ["N", "2a", 0.1629, 0.3677, 0.3241], ["N", "2a", 0.1837, 0.3911, 0.0499], ["N", "2a", 0.2536, 0.0526, 0.2316], ["N", "2a", 0.2971, 0.2619, 0.5697], ["N", "2a", 0.3849, 0.1151, 0.1027], ["N", "2a", 0.4072, 0.1352, 0.8244], ["N", "2a", 0.4934, 0.3657, 0.998], ["N", "2a", 0.5082, 0.4035, 0.7223], ["N", "2a", 0.5957, 0.0833, 0.9056], ["N", "2a", 0.6512, 0.4456, 0.6079], ["N", "2a", 0.7169, 0.0612, 0.7438], ["N", "2a", 0.7359, 0.1641, 0.478], ["N", "2a", 0.831, 0.3402, 0.6707], ["N", "2a", 0.8508, 0.4488, 0.4089], ["N", "2a", 0.917, 0.0621, 0.5415], ["N", "2a", 0.9731, 0.4199, 0.2498]], "relaxed_in": "r²SCAN", "starting_structure": "a calculated one from the Alexandria database"}, "ground_state": {"method": "r²SCAN", "program": "dft", "energy_above_hull_meV_per_atom": 11, "magnetic_order": "none"}, "notes_on_the_results": {"notes": ["Without the coupling, neither edge is a threefold level that lies clear of the other bands, so no split-off energy is given.", "Spins at the valence edge: the band's two branches lie within 1 meV of each other. The edge lies 0.112 Å⁻¹ from the zone-boundary point k = (0.5, 0, 0), where time reversal makes them meet, and 4.9 meV higher than the band there. That is more than the splitting, so the edge has been moved by something else, and no linear coefficient describes it.", "Spins at the conduction edge: the band's two branches lie within 1 meV of each other. The edge lies 0.155 Å⁻¹ from the zone-boundary point k = (0.5, 0.5, −0.5), where time reversal makes them meet, and 23 meV lower than the band there. That is more than the splitting, so the edge has been moved by something else, and no linear coefficient describes it.", "The remaining notes are on the crystal's structure and ground state.", "The crystal lies 11 meV per atom above another structure of this formula, one from the Materials Project in space group Pnnm."]}, "run_times": {"this_property": ["r²SCAN+SOC single point with band energies (66 atoms, 12 k-points, with a search for the band edges over many further k-points): 11 min on 16 vCPUs (Intel Xeon)."]}}